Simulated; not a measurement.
{"step": "SiFN(CH3)2* → SiN(CH3)2* + F*", "face": "Mo₅Si₃(110)", "about": "Part of a network of reactions for the thermal atomic layer deposition of Mo5Si3 on itself. The slab was cut from the crystal at rev-vdW-DF2's lattice (a = 9.661, c = 4.905 Å), and is 6.8 Å thick, with its lowest 39% of atoms held and Si outermost. In rev-vdW-DF2 it had the lowest surface energy of 18 endings of 3 low-index faces that aren't polar, each in its smallest cell, at chemical potentials midway between those of the film's equilibria with its two neighbouring solids. In rev-vdW-DF2's tests of this slab with Cl, CO and an adatom, a finer k-mesh than the energies' moved an energy of adsorption by up to 0.01 eV (0.7%), a wider cell (where the site was the same) by 0.010 eV (0.5%), and more held layers by 0.11 eV (5.8%), where the percentages are of those energies' mean size.", "method": "Plane-wave PAW DFT in our DFT code. rev-vdW-DF2 made the structures and vibrations, from starts that learned potentials proposed, and r²SCAN+rVV10, optB88-vdW and RPBE are single points on those structures. optB88-vdW is close kin to rev-vdW-DF2, so their agreement shows little, and RPBE has no dispersion, so it binds large fragments too weakly. A star marks what is adsorbed. Each fragment is alone in its cell on a clean face, where a film that grows is crowded and rough. Energies are electronic, with no zero-point energy unless they say so. The slab is Mo30Si24, with its lowest 21 atoms held, in a cell of 1.01 nm² by 25 Å, with a dipole correction. Its k-mesh is 2×2 shifted for structures and 3×3 for energies, which are extrapolated from a Gaussian smearing of 0.2 eV. Each energy had a search for lower electronic states. rev-vdW-DF2's also tested for a magnet, and the other methods have spin only where it found one. Wavenumbers are with the slab held still, so by the reduced mass the stretch of a bond to one of its atoms is too low, by up to about half where that atom is much the lighter. Reactants and products are each at their lowest found, and apart, from runs that aren't among those timed here. Atoms count as bonded within 1.22 times the sum of their covalent radii plus 0.1 Å, and hollows of different stacking aren't told apart.", "search": "The learned potential PET-MAD began 18 scans and 40 guesses with the bonds half made, and refined the lowest, which it also tried at 24 other places. Another learned potential climbed from 32 copies of the lowest tops. DFT tried 2 of the lowest paths, and a lower one may exist. Moves between sites and conformers are taken to be faster than the step. One calculator jumped between all these structures, which is the likely cause of any warning on its trajectory's energy.", "known_errors": ["Against 15 barriers of small molecules on Ru, Rh, Ir and NiAl, derived from measurements (three are those of functionals that match molecular beams, one of them RPBE), the mean absolute error was 0.41 eV (46% of the mean size) in rev-vdW-DF2, 0.50 (55%) in r²SCAN+rVV10, 0.35 (39%) in optB88-vdW and 0.16 (18%) in RPBE. On average rev-vdW-DF2 put the 7 from the gas 0.56 eV (77%) too low, the 5 splittings on the surface 0.29 eV (31%) too low and the 3 recombinations 0.28 eV (22%) too high. In rev-vdW-DF2, 29 differences between them of over 0.2 eV (0.87 on average) were 58% off, and 86% had the right sign. So rev-vdW-DF2 missed our pass mark (0.2 eV and 25%, with differences under 50% off and 85% right in sign). RPBE met it. Trends between faces are barely tested. No measured case had a halogen, a precursor or a large ligand, or was on Mo or a silicide.", "A random 162 steps were searched again on PET-MAD alone, about three times as hard and from another seed. In rev-vdW-DF2 its top was over 0.1 eV lower (about 14% of a typical barrier) in 24, and that much higher in 11. Only 10 of the lower ones were converged saddles that lead to the products, and those were at most 0.5 eV lower.", "As a test of the program alone, VASP made r²SCAN+rVV10 single points on the same structures for 1099 steps of smaller fragments without spin. Its barriers differed from our DFT code's by a mean 0.004 eV (0.6% of their mean size), and by at most 0.03."], "outcome": "The top is a saddle that was converged on DFT's forces, with a negative curvature along its mode. DFT relaxations from its two sides gave the structures before and after it. Those could stop at 0.05 eV/Å, so either may be a shelf and no true minimum.", "top_above_the_reactants_eV": {"rev-vdW-DF2": 0.7, "r²SCAN+rVV10": 0.78, "optB88-vdW": 0.72, "RPBE": 0.67, "range": "0.11 eV, 15% of their mean size (0.08 eV without RPBE)"}, "reaction_energy_eV": {"rev-vdW-DF2": 0.23, "r²SCAN+rVV10": 0.21, "optB88-vdW": 0.26, "RPBE": 0.11, "range": "0.15 eV, 74% of their mean size (0.05 eV without RPBE)", "signs": "agree"}, "rates": {"about": "By transition-state theory, at kT/h over the highest in free energy of the top and the two sides, with no tunnelling, diffusion or count of equivalent paths. Where two fragments meet, a constant is per site, and is to be multiplied by both coverages. The adsorbate's atoms vibrate harmonically on a rigid slab, with imaginary modes and those under 50 cm⁻¹ raised to that, which understates the entropy of what is loosely bound.", "°C": [200, 300, 400], "forward": {"rev-vdW-DF2_zero_point_change_to_the_top_eV": -0.03, "rev-vdW-DF2_prefactor_over_the_top_at_300_°C_per_s": "3.5e+12", "log10_rate_constant_per_s": {"rev-vdW-DF2": [5.3, 6.6, 7.5], "r²SCAN+rVV10": [4.5, 5.9, 6.9], "optB88-vdW": [5.1, 6.4, 7.4], "RPBE": [5.7, 6.9, 7.8], "range": [1.2, 1.0, 0.9], "range_without_RPBE": [0.8, 0.7, 0.6]}}, "backward": {"rev-vdW-DF2_zero_point_change_to_the_top_eV": -0.02, "rev-vdW-DF2_prefactor_over_the_top_at_300_°C_per_s": "3.9e+12", "log10_rate_constant_per_s": {"rev-vdW-DF2": [7.7, 8.6, 9.2], "r²SCAN+rVV10": [6.8, 7.8, 8.5], "optB88-vdW": [7.8, 8.7, 9.3], "RPBE": [6.9, 7.9, 8.6], "range": [1.0, 0.9, 0.8], "range_without_RPBE": [1.0, 0.9, 0.8]}}}, "in_rev-vdW-DF2": {"apart": {"SiFN(CH3)2*": "Si to 2 Mo", "SiN(CH3)2*": "Si to 2 Mo and 1 Si", "F*": "F to 1 Si"}, "along_the_path": {"before": {"eV_against_the_top_on_the_structures_mesh": -0.54, "parting_Si10–F11_Å": 1.63, "bonded": "Si to 2 Mo and 1 Si"}, "top": {"eV_against_the_top_on_the_structures_mesh": 0.0, "parting_Si10–F11_Å": 2.05, "bonded": "Si to 2 Mo; F to 1 Si"}, "after": {"eV_against_the_top_on_the_structures_mesh": -0.07, "parting_Si10–F11_Å": 2.99, "bonded": "Si to 2 Mo and 1 Si; F to 1 Si"}}, "at_the_top": {"bonds_to_the_slab_Å": {"Si10–Mo(s)": [2.44, 2.44], "F11–Si(s)": [1.81]}, "own_bonds_Å": {"C1–N5": 1.46, "N5–C6": 1.46, "N5–Si10": 1.7, "Si10–F11": 2.05}, "bader_charge_e": -0.53, "bader_charges_e": {"C1": 0.35, "N5": -1.47, "C6": 0.35, "Si10": 1.12, "F11": -0.91}, "work_function_eV": {"clean": 4.92, "with_it": 4.29}, "d_band_centre_of_the_bonded_atoms_when_clean_eV": -0.32, "largest_move_of_a_slab_atom_Å": 0.17, "wavenumbers_cm-1": "86i 44 52 74 136 157 179 191 207 220 272 335 381 411 702 984 1051 1079 1125 1153 1277 1394 1418 1424 1433 1446 1469 2890 2895 2933 2941 3008 3012", "structure_Å": "C1 0.00 0.00 3.50; H2 -0.56 -0.68 2.85; H3 -0.73 0.62 4.06; H4 0.57 -0.60 4.23; N5 0.89 0.85 2.71; C6 1.65 1.81 3.50; H7 0.97 2.48 4.06; H8 2.28 2.42 2.85; H9 2.30 1.29 4.24; Si10 1.13 0.63 1.05; F11 2.63 -0.77 1.02; Mo(s) 1.90 1.87 -0.91; Mo(s) -0.05 -0.23 -0.91; Si(s) 2.84 -0.96 -0.78"}}, "run_times": ["a search for a fragment's poses with the learned potential PET-MAD (65 atoms): 963 s on 16 vCPUs (Intel Xeon).", "a search for a step's saddles with the learned potential PET-MAD (65 atoms): 335 s on 16 vCPUs (AMD EPYC).", "rev-vdW-DF2 search for a saddle and its ends in our DFT code, with the learned potential PET-MAD choosing the steps (65 atoms): 952 s on 16 vCPUs (Intel Xeon).", "rev-vdW-DF2 relaxation of a slab in our DFT code (54 atoms): 20 s on 16 vCPUs (AMD EPYC).", "rev-vdW-DF2 single point on a slab in our DFT code, with a search for lower electronic states, 3 runs (54 to 65 atoms): 17 to 183 s each on 16 vCPUs (AMD EPYC, Intel Xeon).", "r²SCAN+rVV10 single point on a slab in our DFT code, with a search for lower electronic states, 2 runs (54 to 65 atoms): 51 to 135 s each on 16 vCPUs (AMD EPYC).", "optB88-vdW single point on a slab in our DFT code, with a search for lower electronic states, 2 runs (54 to 65 atoms): 41 s each on 16 vCPUs (AMD EPYC, Intel Xeon).", "RPBE single point on a slab in our DFT code, with a search for lower electronic states, 2 runs (54 to 65 atoms): 41 to 102 s each on 16 vCPUs (Intel Xeon).", "searches for saddles and their ends with a learned potential, and not DFT (65 atoms): 49 s on one shared H100.", "rev-vdW-DF2 force constants of an adsorbate by finite differences in our DFT code, 2 runs (65 atoms): 329 to 922 s each on 16 vCPUs (AMD EPYC, Intel Xeon)."]}